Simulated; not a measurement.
{"formula": "Ba2SrFe2O6", "space_group": "I4/mmm", "property": "lattice thermal conductivity", "of": {"temperature_K": 300}, "method": {"name": "the phonons' Boltzmann equation with three-phonon, four-phonon and isotope scattering but none by spins, and wave-like tunnelling between branches, on forces from r²SCAN+U", "program": "The DFT code, phono3py 4.13 and FourPhonon 1.3, with our own scripts for the force constants", "known_error": "In our test of r²SCAN near 300 K on 44 crystals that are bonded in three dimensions, it lay typically 13% above single crystals' measured values and 50% above polycrystals', and one in ten was off by a factor of 2. None of those was a metal or a magnet, or held hydrogen."}, "notes": ["The crystal is taken as perfectly ordered, and any mixing of its elements on one kind of site, as in a solid solution, would usually lower the conductivity, and greatly if their masses differ widely.", "The conductivity is a mean over directions, for the perfect lattice as it is at 0 K, whether or not that survives to this temperature.", "The force constants were fitted to the forces in 42 randomly displaced supercells, with Born charges found by perturbation theory with PBEsol+U, on the crystal as relaxed in that, with a U of 3.5 eV on Fe.", "The strongest bonds set the cubic forces' share, which says little of a loosely held atom.", "The carriers' medians are weighted by the heat that each mode carries, and that of the free path needn't be the product of the other two. These medians follow whichever modes still carry the heat, so more scattering can raise them.", "Branches are counted from the lowest at each wavevector.", "The phonons' mesh has 726 wavevectors, and a listed mode's share of the heat is that of all its equivalent wavevectors together. The modes nearest Γ also stand for the longer waves that the mesh misses, so their shares, and those of the lowest frequencies, depend on the mesh.", "Tunnelling between branches is in the conductivity, and is left out of the shares of the heat and of the medians.", "An element's sites are numbered in the order in which the structure lists them.", "The heat capacity and the diffusivity too are the vibrations' alone.", "Wavevectors q are in the reciprocal axes of the conventional cell.", "The remaining notes are on the crystal's structure and ground state.", "In our tests on oxides, the gap in r²SCAN with a U missed measured ones by 0.5 eV on average, and was about as often too wide as too narrow.", "r²SCAN+U can choose the wrong magnetic order, or give one to a crystal that really has none."], "structure": {"cell": {"a": 3.971, "c": 20.779}, "sites": [["Ba", "4e", 0, 0, 0.1789], ["Sr", "2a", 0, 0, 0], ["Fe", "4e", 0, 0, 0.4026], ["O", "4e", 0, 0, 0.3109], ["O", "8g", 0, 0.5, 0.0803]], "relaxed_in": "r²SCAN+U (U = 2.5 eV on Fe)", "starting_structure": "a calculated one from the Open Quantum Materials Database"}, "values": {"conductivity_W_per_m_K": 5.5, "conductivity_by_axis_W_per_m_K": {"a": 6.4, "b": 6.4, "c": 3.7}, "isotopically_pure_conductivity_W_per_m_K": 5.5, "conductivity_in_100_nm_grains_W_per_m_K": 3.7, "conductivity_by_axis_within_one_100_nm_grain_W_per_m_K": {"a": 4.6, "b": 4.6, "c": 2.0}, "frequency_below_which_heat_is_carried_in_100_nm_grains_cm-1": {"50%": 73, "90%": 332}, "percent_of_heat_by_the_lowest_three_branches_in_100_nm_grains": 55, "lattice_thermal_diffusivity_mm2_per_s": 2.3, "isochoric_heat_capacity_MJ_per_m3_K": 2.36, "heat_carriers": {"median_free_path_nm": 40, "median_speed_km_per_s": 2.8, "median_lifetime_ps": 12, "percent_of_heat_capacity_that_carries_half_the_heat": 0.82}, "frequency_below_which_heat_is_carried_cm-1": {"50%": 55, "90%": 279}, "percent_of_heat_by_frequency_cm-1": {"0 to 50": 45, "50 to 100": 31, "100 to 150": 7, "150 to 200": 2, "200 to 250": 3, "250 to 300": 3, "300 to 350": 4, "over 350": 5}, "percent_of_heat_by_branch": {"1": 25, "2": 26, "3": 17, "4": 4, "5": 6, "6": 2, "7 to 33": 20}, "modes_that_carry_the_most_heat": [{"branch": 3, "at": "q = (1/11, 0, 1/3)", "equivalent_wavevectors": 8, "frequency_cm-1": 49, "speed_km_per_s": 5.1, "lifetime_ps": 23, "percent_of_heat": 5.2}, {"branch": 2, "at": "q = (1/11, 0, 1/3)", "equivalent_wavevectors": 8, "frequency_cm-1": 35, "speed_km_per_s": 3.7, "lifetime_ps": 39, "percent_of_heat": 4.8}, {"branch": 2, "at": "q = (1/11, 0, 0)", "equivalent_wavevectors": 4, "frequency_cm-1": 32, "speed_km_per_s": 4.0, "lifetime_ps": 39, "percent_of_heat": 3.5}, {"branch": 1, "at": "q = (1/11, 0, 0)", "equivalent_wavevectors": 4, "frequency_cm-1": 22, "speed_km_per_s": 2.9, "lifetime_ps": 70, "percent_of_heat": 3.3}, {"branch": 3, "at": "q = (1/11, 0, 0)", "equivalent_wavevectors": 4, "frequency_cm-1": 42, "speed_km_per_s": 5.3, "lifetime_ps": 20, "percent_of_heat": 3.2}, {"branch": 1, "at": "q = (1/11, 0, 1/3)", "equivalent_wavevectors": 8, "frequency_cm-1": 28, "speed_km_per_s": 3.0, "lifetime_ps": 29, "percent_of_heat": 2.3}, {"branch": 2, "at": "q = (1/11, 1/11, 1/3)", "equivalent_wavevectors": 8, "frequency_cm-1": 38, "speed_km_per_s": 3.2, "lifetime_ps": 27, "percent_of_heat": 2.1}, {"branch": 3, "at": "q = (0, 0, 1/3)", "equivalent_wavevectors": 2, "frequency_cm-1": 29, "speed_km_per_s": 5.4, "lifetime_ps": 43, "percent_of_heat": 2.1}], "heat_capacity_weighted_anharmonic_linewidth_percent_of_frequency": 2.6, "cubic_forces_at_classical_thermal_displacements_percent_of_harmonic": 17, "four_phonon_percent_of_heat_carrying_phonons_scattering": 4, "tunnelling_percent_of_conductivity": 6}, "ground_state": {"method": "r²SCAN+U", "program": "dft", "energy_above_hull_meV_per_atom": 0, "magnetic_order": "antiferromagnetic"}, "notes_on_the_results": {"notes": ["The forces are those of the antiferromagnetic state that was calculated, at 0 K. Its spins then have less symmetry than the crystal, so the fit averages the force constants over their domains, and misses the harmonic forces by 0.9%. Heat that the spins carry is left out, and so is their scattering of phonons. That scattering would lower the lattice's part, above all where the spins are disordered. In our test at 300 K, MnF₂, MnO and MnTe, and NiO and Fe₂O₃ with a U, came out at 0.7 to 1.4 times their measured conductivities, but Cr₂O₃ at 3.4 times.", "The conductivity would be 5% higher without four-phonon scattering, and unchanged in the relaxation-time approximation.", "Our own correction for the longest sound waves, which phono3py's mesh samples poorly, gives 13% of the conductivity.", "The grains' walls are taken to scatter every phonon. The conductivity in grains includes 0.35 W/(m K) of tunnelling, which was calculated again with the walls' scattering added to the modes' widths. The values by axis within one grain include tunnelling.", "Tunnelling isn't calculated again for the mean values without four-phonon scattering and with one isotope of each element, but is held at 0.35 W/(m K).", "By the fitted force constants, the lowest optical mode at Γ is 69 cm⁻¹, moving the atoms mostly perpendicular to c, with 71% of its kinetic energy on Ba, 18% on Fe and 11% on O; and the lowest mode of the waves that double the cell, at the zone-boundary point q = (0, 0, 1), is 39 cm⁻¹, moving the atoms mostly perpendicular to c, with 39% of its kinetic energy on Ba, 22% on Sr, 22% on Fe and 18% on O (14% on O2). Under 40 cm⁻¹ the fit can be off by tens of cm⁻¹, and can hide a weak instability. A mode can be low because its atoms are heavy, so these shares needn't show which atom is held most loosely.", "A separate calculation of its harmonic spectrum, by frozen waves, found no imaginary mode at its own wavevectors."]}, "run_times": {"this_property": ["Drawing of randomly displaced supercells: 2 s on 4 vCPUs (AMD EPYC).", "r²SCAN+U single point, 46 runs (spin-polarised): from 10 s (66 atoms, 2 k-points) to 76 s (110 atoms, 6 k-points) on 16 vCPUs (AMD EPYC), summing to 23 min.", "PBEsol+U single point (22 atoms, 32 k-points, spin-polarised): 15 s on 4 vCPUs (AMD EPYC).", "PBEsol+U single point (22 atoms, 128 k-points, spin-polarised): 11 s on 16 vCPUs (Intel Xeon).", "PBEsol+U relaxation (22 atoms, 32 k-points, spin-polarised, 5 steps): 13 s on 16 vCPUs (AMD EPYC).", "PBEsol+U single point with band energies, 2 runs (22 atoms, 128 k-points, spin-polarised): 17 s (bands at 40 k-points) and 26 s (bands at 56 k-points) on 16 vCPUs.", "PBEsol+U DFPT permittivity and Born charges with their ground state (22 atoms, 48 k-points, further k-points of its own for the field's response, spin-polarised): 44 s on 16 vCPUs (AMD EPYC).", "phono3py and FourPhonon, phonon Boltzmann transport with three-phonon scattering and randomly sampled four-phonon processes, after a fit of force constants to given forces (11 atoms, 726 three-phonon q-points): 2.5 min on 16 vCPUs (Intel Xeon).", "Together these used 7.3 vCPU-hours."]}}